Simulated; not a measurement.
{"series": "on several surfaces: H₂O₂ replaces a surface NH₂ with OOH, releasing NH₃", "what_changes": "the surface", "about": "These values are gathered from the members' own records, and the series may have further members that aren't given here. A pair of members is compared in the methods that have both. The methods disagree on it if two put it in opposite orders, each by more than any stated margin, and it's otherwise too close to tell if one is within that margin. Signs are counted likewise. A percentage is null where the mean size is within the margin. Agreement between methods doesn't show that they're right.", "quantities": [{"quantity": "the barrier from the lowest earlier minimum on the surface to the saddle, in eV", "methods_and_checks": [{"for": ["AlN(10-10), with one NH₂ on each top Al and one H on each top N", "GaN(10-10), with one NH₂ on each top Ga and one H on each top N", "amorphous Si₃N₄ with 4.3 NH₂ and 4.3 NH per nm²"], "about": "Plane-wave PAW DFT on slabs in VASP 6.6.1, with no zero-point terms. A learned potential proposed the structures, r²SCAN+rVV10 converged them, and any other method is a single point on those. This sort of step hasn't been checked against measurements. Where 17 of our saddles' energies from the gas were set against experiments, mostly for small molecules on silicon and metals, r²SCAN+rVV10 was off by 0.38 eV on average (70% of their mean size), and too low in 16. On the same structures the error was 0.30 eV (55%) in rev-vdW-DF2, 0.28 eV (51%) in RPBE. These checks, and any counts of repeated searches, are from calculations in our DFT code, another code. On our DFT code's structures for 81 cases, VASP's barriers and energies differed from that code's by a mean 0.016 eV in r²SCAN+rVV10 (1.4% of their mean size), by 0.009 eV or less in HSE06-D3(BJ) and RPBE (under 1%), and by 0.031 eV in rev-vdW-DF2 (3%). In the 38 quickest of 64 cases that were repeated whole, r²SCAN+rVV10's values differed by a median 0.013 eV (1%). But three of those searches ended with another path or site, and had values up to fourfold, or 1.5 eV, apart. RPBE has no dispersion term, so can put a state that dispersion binds, as it does a large adsorbed molecule, far too high. The methods' agreement is therefore also counted without it."}, {"for": ["Si(100)-(2×1), with one NH₂ and one H on each dimer, and every NH₂ on the same side of the row", "α-cristobalite SiO₂(101) with 4.9 NH₂ per nm²", "β-Si₃N₄(0001) with 6.0 NH₂ and 6.0 NH per nm²", "β-Si₃N₄(10-10) with 4.5 NH₂ and 4.5 NH per nm²"], "about": "Plane-wave PAW DFT on slabs in VASP 6.6.1, with no zero-point terms. A learned potential proposed the structures, r²SCAN+rVV10 converged them, and any other method is a single point on those. This sort of step hasn't been checked against measurements. Where 17 of our saddles' energies from the gas were set against experiments, mostly for small molecules on silicon and metals, r²SCAN+rVV10 was off by 0.38 eV on average (70% of their mean size), and too low in 16. On the same structures the error was 0.30 eV (55%) in rev-vdW-DF2, 0.28 eV (51%) in RPBE. These checks, and any counts of repeated searches, are from calculations in our DFT code, another code. On our DFT code's structures for 81 cases, VASP's barriers and energies differed from that code's by a mean 0.016 eV in r²SCAN+rVV10 (1.4% of their mean size), by 0.009 eV or less in HSE06-D3(BJ) and RPBE (under 1%), and by 0.031 eV in rev-vdW-DF2 (3%). In the 38 quickest of 64 cases that were repeated whole, r²SCAN+rVV10's values differed by a median 0.013 eV (1%). But three of those searches ended with another path or site, and had values up to fourfold, or 1.5 eV, apart. RPBE has no dispersion term, so can put a state that dispersion binds, as it does a large adsorbed molecule, far too high. The methods' agreement is therefore also counted without it. A value “on a cluster” is a hybrid's on the slab, corrected to the named method on a cluster that is cut from it, and so isn't independent of that hybrid's."}], "members": [{"member": "AlN(10-10), with one NH₂ on each top Al and one H on each top N", "note": "Its own record lists a doubt.", "r²SCAN+rVV10": 0.76, "HSE06-D3(BJ)": 0.82, "rev-vdW-DF2": 0.72, "RPBE": 0.97}, {"member": "GaN(10-10), with one NH₂ on each top Ga and one H on each top N", "note": "Its own record lists a doubt.", "r²SCAN+rVV10": 0.77, "HSE06-D3(BJ)": 0.92, "rev-vdW-DF2": 0.8, "RPBE": 1.0}, {"member": "Si(100)-(2×1), with one NH₂ and one H on each dimer, and every NH₂ on the same side of the row", "note": "Its own record lists a doubt.", "r²SCAN+rVV10": 0.88, "CCSD(T) on a cluster": 1.07, "HSE06-D3(BJ)": 0.98, "rev-vdW-DF2": 0.76, "RPBE": 1.01, "ωB97M-V on a cluster": 0.99}, {"member": "amorphous Si₃N₄ with 4.3 NH₂ and 4.3 NH per nm²", "note": "It lies at whichever site of one amorphous patch its own search chose, so a difference from another member can be that of their sites.", "r²SCAN+rVV10": 1.14, "HSE06-D3(BJ)": 1.27, "rev-vdW-DF2": 1.04, "RPBE": 1.23}, {"member": "α-cristobalite SiO₂(101) with 4.9 NH₂ per nm²", "r²SCAN+rVV10": 1.26, "CCSD(T) on a cluster": 1.46, "HSE06-D3(BJ)": 1.36, "rev-vdW-DF2": 1.29, "RPBE": 1.36, "ωB97M-V on a cluster": 1.39}, {"member": "β-Si₃N₄(0001) with 6.0 NH₂ and 6.0 NH per nm²", "note": "Only a part of the step has a saddle."}, {"member": "β-Si₃N₄(10-10) with 4.5 NH₂ and 4.5 NH per nm²", "r²SCAN+rVV10": 1.12, "CCSD(T) on a cluster": 1.25, "HSE06-D3(BJ)": 1.27, "rev-vdW-DF2": 1.04, "RPBE": 1.12, "ωB97M-V on a cluster": 1.2}], "agreement": {"margin": 0.03, "all methods but RPBE and CCSD(T) on a cluster and ωB97M-V on a cluster": {"on_each_member's_sign": {"agree": 6, "disagree": 0}, "on_each_pair's_order": {"agree": 12, "disagree": 1, "too_close_to_tell": 2}}, "all methods": {"on_each_member's_sign": {"agree": 6, "disagree": 0}, "on_each_pair's_order": {"agree": 12, "disagree": 1, "too_close_to_tell": 2}}, "HSE06-D3(BJ) against r²SCAN+rVV10": {"on_each_member's_sign": {"agree": 6, "disagree": 0}, "on_each_pair's_order": {"agree": 13, "disagree": 0, "too_close_to_tell": 2}, "mean_difference": 0.115, "mean_absolute_difference_as_percent_of_the_mean_size": 11.6, "mean_absolute_difference_in_changes_between_members_as_percent_of_their_mean_size": 16.4}, "rev-vdW-DF2 against r²SCAN+rVV10": {"on_each_member's_sign": {"agree": 6, "disagree": 0}, "on_each_pair's_order": {"agree": 12, "disagree": 1, "too_close_to_tell": 2}, "mean_difference": -0.0467, "mean_absolute_difference_as_percent_of_the_mean_size": 6.7, "mean_absolute_difference_in_changes_between_members_as_percent_of_their_mean_size": 30.6}, "RPBE against r²SCAN+rVV10": {"on_each_member's_sign": {"agree": 6, "disagree": 0}, "on_each_pair's_order": {"agree": 12, "disagree": 0, "too_close_to_tell": 3}, "mean_difference": 0.127, "mean_absolute_difference_as_percent_of_the_mean_size": 12.8, "mean_absolute_difference_in_changes_between_members_as_percent_of_their_mean_size": 40.0}, "CCSD(T) on a cluster against r²SCAN+rVV10": {"on_each_member's_sign": {"agree": 3, "disagree": 0}, "on_each_pair's_order": {"agree": 3, "disagree": 0}, "mean_difference": 0.173, "mean_absolute_difference_as_percent_of_the_mean_size": 16.0, "mean_absolute_difference_in_changes_between_members_as_percent_of_their_mean_size": 18.4}, "ωB97M-V on a cluster against r²SCAN+rVV10": {"on_each_member's_sign": {"agree": 3, "disagree": 0}, "on_each_pair's_order": {"agree": 3, "disagree": 0}, "mean_difference": 0.107, "mean_absolute_difference_as_percent_of_the_mean_size": 9.8, "mean_absolute_difference_in_changes_between_members_as_percent_of_their_mean_size": 13.2}}}, {"quantity": "the largest rise on the whole way from the reactants to the products, any desorption included, in eV", "methods_and_checks": [{"for": ["AlN(10-10), with one NH₂ on each top Al and one H on each top N", "GaN(10-10), with one NH₂ on each top Ga and one H on each top N", "amorphous Si₃N₄ with 4.3 NH₂ and 4.3 NH per nm²"], "about": "Plane-wave PAW DFT on slabs in VASP 6.6.1, with no zero-point terms. A learned potential proposed the structures, r²SCAN+rVV10 converged them, and any other method is a single point on those. This sort of step hasn't been checked against measurements. Where 17 of our saddles' energies from the gas were set against experiments, mostly for small molecules on silicon and metals, r²SCAN+rVV10 was off by 0.38 eV on average (70% of their mean size), and too low in 16. On the same structures the error was 0.30 eV (55%) in rev-vdW-DF2, 0.28 eV (51%) in RPBE. These checks, and any counts of repeated searches, are from calculations in our DFT code, another code. On our DFT code's structures for 81 cases, VASP's barriers and energies differed from that code's by a mean 0.016 eV in r²SCAN+rVV10 (1.4% of their mean size), by 0.009 eV or less in HSE06-D3(BJ) and RPBE (under 1%), and by 0.031 eV in rev-vdW-DF2 (3%). In the 38 quickest of 64 cases that were repeated whole, r²SCAN+rVV10's values differed by a median 0.013 eV (1%). But three of those searches ended with another path or site, and had values up to fourfold, or 1.5 eV, apart. RPBE has no dispersion term, so can put a state that dispersion binds, as it does a large adsorbed molecule, far too high. The methods' agreement is therefore also counted without it."}, {"for": ["Si(100)-(2×1), with one NH₂ and one H on each dimer, and every NH₂ on the same side of the row", "α-cristobalite SiO₂(101) with 4.9 NH₂ per nm²", "β-Si₃N₄(0001) with 6.0 NH₂ and 6.0 NH per nm²", "β-Si₃N₄(10-10) with 4.5 NH₂ and 4.5 NH per nm²"], "about": "Plane-wave PAW DFT on slabs in VASP 6.6.1, with no zero-point terms. A learned potential proposed the structures, r²SCAN+rVV10 converged them, and any other method is a single point on those. This sort of step hasn't been checked against measurements. Where 17 of our saddles' energies from the gas were set against experiments, mostly for small molecules on silicon and metals, r²SCAN+rVV10 was off by 0.38 eV on average (70% of their mean size), and too low in 16. On the same structures the error was 0.30 eV (55%) in rev-vdW-DF2, 0.28 eV (51%) in RPBE. These checks, and any counts of repeated searches, are from calculations in our DFT code, another code. On our DFT code's structures for 81 cases, VASP's barriers and energies differed from that code's by a mean 0.016 eV in r²SCAN+rVV10 (1.4% of their mean size), by 0.009 eV or less in HSE06-D3(BJ) and RPBE (under 1%), and by 0.031 eV in rev-vdW-DF2 (3%). In the 38 quickest of 64 cases that were repeated whole, r²SCAN+rVV10's values differed by a median 0.013 eV (1%). But three of those searches ended with another path or site, and had values up to fourfold, or 1.5 eV, apart. RPBE has no dispersion term, so can put a state that dispersion binds, as it does a large adsorbed molecule, far too high. The methods' agreement is therefore also counted without it. A value “on a cluster” is a hybrid's on the slab, corrected to the named method on a cluster that is cut from it, and so isn't independent of that hybrid's."}], "members": [{"member": "AlN(10-10), with one NH₂ on each top Al and one H on each top N", "note": "Its own record lists a doubt.", "r²SCAN+rVV10": 0.76, "HSE06-D3(BJ)": 0.82, "rev-vdW-DF2": 0.72, "RPBE": 0.97}, {"member": "GaN(10-10), with one NH₂ on each top Ga and one H on each top N", "note": "Its own record lists a doubt.", "r²SCAN+rVV10": 0.77, "HSE06-D3(BJ)": 0.92, "rev-vdW-DF2": 0.8, "RPBE": 1.0}, {"member": "Si(100)-(2×1), with one NH₂ and one H on each dimer, and every NH₂ on the same side of the row", "note": "Its own record lists a doubt.", "r²SCAN+rVV10": 0.88, "CCSD(T) on a cluster": 1.07, "HSE06-D3(BJ)": 0.98, "rev-vdW-DF2": 0.76, "RPBE": 1.01, "ωB97M-V on a cluster": 0.99}, {"member": "amorphous Si₃N₄ with 4.3 NH₂ and 4.3 NH per nm²", "note": "It lies at whichever site of one amorphous patch its own search chose, so a difference from another member can be that of their sites.", "r²SCAN+rVV10": 1.14, "HSE06-D3(BJ)": 1.27, "rev-vdW-DF2": 1.04, "RPBE": 1.23}, {"member": "α-cristobalite SiO₂(101) with 4.9 NH₂ per nm²", "r²SCAN+rVV10": 1.26, "CCSD(T) on a cluster": 1.46, "HSE06-D3(BJ)": 1.36, "rev-vdW-DF2": 1.29, "RPBE": 1.36, "ωB97M-V on a cluster": 1.39}, {"member": "β-Si₃N₄(0001) with 6.0 NH₂ and 6.0 NH per nm²", "note": "Its own record lists a doubt. One of its bonds parts where no saddle was located, so its value may be too low.", "r²SCAN+rVV10": 1.49, "CCSD(T) on a cluster": 1.62, "HSE06-D3(BJ)": 1.68, "rev-vdW-DF2": 1.44, "RPBE": 1.75, "ωB97M-V on a cluster": 1.59}, {"member": "β-Si₃N₄(10-10) with 4.5 NH₂ and 4.5 NH per nm²", "r²SCAN+rVV10": 1.12, "CCSD(T) on a cluster": 1.25, "HSE06-D3(BJ)": 1.27, "rev-vdW-DF2": 1.04, "RPBE": 1.12, "ωB97M-V on a cluster": 1.2}], "agreement": {"margin": 0.03, "all methods but RPBE and CCSD(T) on a cluster and ωB97M-V on a cluster": {"on_each_member's_sign": {"agree": 7, "disagree": 0}, "on_each_pair's_order": {"agree": 18, "disagree": 1, "too_close_to_tell": 2}}, "all methods": {"on_each_member's_sign": {"agree": 7, "disagree": 0}, "on_each_pair's_order": {"agree": 18, "disagree": 1, "too_close_to_tell": 2}}, "HSE06-D3(BJ) against r²SCAN+rVV10": {"on_each_member's_sign": {"agree": 7, "disagree": 0}, "on_each_pair's_order": {"agree": 19, "disagree": 0, "too_close_to_tell": 2}, "mean_difference": 0.126, "mean_absolute_difference_as_percent_of_the_mean_size": 11.9, "mean_absolute_difference_in_changes_between_members_as_percent_of_their_mean_size": 15.7}, "rev-vdW-DF2 against r²SCAN+rVV10": {"on_each_member's_sign": {"agree": 7, "disagree": 0}, "on_each_pair's_order": {"agree": 18, "disagree": 1, "too_close_to_tell": 2}, "mean_difference": -0.0471, "mean_absolute_difference_as_percent_of_the_mean_size": 6.1, "mean_absolute_difference_in_changes_between_members_as_percent_of_their_mean_size": 21.9}, "RPBE against r²SCAN+rVV10": {"on_each_member's_sign": {"agree": 7, "disagree": 0}, "on_each_pair's_order": {"agree": 18, "disagree": 0, "too_close_to_tell": 3}, "mean_difference": 0.146, "mean_absolute_difference_as_percent_of_the_mean_size": 13.7, "mean_absolute_difference_in_changes_between_members_as_percent_of_their_mean_size": 34.1}, "CCSD(T) on a cluster against r²SCAN+rVV10": {"on_each_member's_sign": {"agree": 4, "disagree": 0}, "on_each_pair's_order": {"agree": 6, "disagree": 0}, "mean_difference": 0.163, "mean_absolute_difference_as_percent_of_the_mean_size": 13.7, "mean_absolute_difference_in_changes_between_members_as_percent_of_their_mean_size": 13.7}, "ωB97M-V on a cluster against r²SCAN+rVV10": {"on_each_member's_sign": {"agree": 4, "disagree": 0}, "on_each_pair's_order": {"agree": 6, "disagree": 0}, "mean_difference": 0.105, "mean_absolute_difference_as_percent_of_the_mean_size": 8.8, "mean_absolute_difference_in_changes_between_members_as_percent_of_their_mean_size": 8.1}}}, {"quantity": "the saddle's energy from the gas, in eV", "methods_and_checks": [{"for": ["AlN(10-10), with one NH₂ on each top Al and one H on each top N", "GaN(10-10), with one NH₂ on each top Ga and one H on each top N", "amorphous Si₃N₄ with 4.3 NH₂ and 4.3 NH per nm²"], "about": "Plane-wave PAW DFT on slabs in VASP 6.6.1, with no zero-point terms. A learned potential proposed the structures, r²SCAN+rVV10 converged them, and any other method is a single point on those. This sort of step hasn't been checked against measurements. Where 17 of our saddles' energies from the gas were set against experiments, mostly for small molecules on silicon and metals, r²SCAN+rVV10 was off by 0.38 eV on average (70% of their mean size), and too low in 16. On the same structures the error was 0.30 eV (55%) in rev-vdW-DF2, 0.28 eV (51%) in RPBE. These checks, and any counts of repeated searches, are from calculations in our DFT code, another code. On our DFT code's structures for 81 cases, VASP's barriers and energies differed from that code's by a mean 0.016 eV in r²SCAN+rVV10 (1.4% of their mean size), by 0.009 eV or less in HSE06-D3(BJ) and RPBE (under 1%), and by 0.031 eV in rev-vdW-DF2 (3%). In the 38 quickest of 64 cases that were repeated whole, r²SCAN+rVV10's values differed by a median 0.013 eV (1%). But three of those searches ended with another path or site, and had values up to fourfold, or 1.5 eV, apart. RPBE has no dispersion term, so can put a state that dispersion binds, as it does a large adsorbed molecule, far too high. The methods' agreement is therefore also counted without it."}, {"for": ["Si(100)-(2×1), with one NH₂ and one H on each dimer, and every NH₂ on the same side of the row", "α-cristobalite SiO₂(101) with 4.9 NH₂ per nm²", "β-Si₃N₄(0001) with 6.0 NH₂ and 6.0 NH per nm²", "β-Si₃N₄(10-10) with 4.5 NH₂ and 4.5 NH per nm²"], "about": "Plane-wave PAW DFT on slabs in VASP 6.6.1, with no zero-point terms. A learned potential proposed the structures, r²SCAN+rVV10 converged them, and any other method is a single point on those. This sort of step hasn't been checked against measurements. Where 17 of our saddles' energies from the gas were set against experiments, mostly for small molecules on silicon and metals, r²SCAN+rVV10 was off by 0.38 eV on average (70% of their mean size), and too low in 16. On the same structures the error was 0.30 eV (55%) in rev-vdW-DF2, 0.28 eV (51%) in RPBE. These checks, and any counts of repeated searches, are from calculations in our DFT code, another code. On our DFT code's structures for 81 cases, VASP's barriers and energies differed from that code's by a mean 0.016 eV in r²SCAN+rVV10 (1.4% of their mean size), by 0.009 eV or less in HSE06-D3(BJ) and RPBE (under 1%), and by 0.031 eV in rev-vdW-DF2 (3%). In the 38 quickest of 64 cases that were repeated whole, r²SCAN+rVV10's values differed by a median 0.013 eV (1%). But three of those searches ended with another path or site, and had values up to fourfold, or 1.5 eV, apart. RPBE has no dispersion term, so can put a state that dispersion binds, as it does a large adsorbed molecule, far too high. The methods' agreement is therefore also counted without it. A value “on a cluster” is a hybrid's on the slab, corrected to the named method on a cluster that is cut from it, and so isn't independent of that hybrid's."}], "members": [{"member": "AlN(10-10), with one NH₂ on each top Al and one H on each top N", "note": "Its own record lists a doubt.", "r²SCAN+rVV10": -0.1, "HSE06-D3(BJ)": 0.07, "rev-vdW-DF2": -0.04, "RPBE": 0.8}, {"member": "GaN(10-10), with one NH₂ on each top Ga and one H on each top N", "note": "Its own record lists a doubt.", "r²SCAN+rVV10": -0.14, "HSE06-D3(BJ)": 0.08, "rev-vdW-DF2": -0.02, "RPBE": 0.75}, {"member": "Si(100)-(2×1), with one NH₂ and one H on each dimer, and every NH₂ on the same side of the row", "note": "Its own record lists a doubt.", "r²SCAN+rVV10": 0.21, "CCSD(T) on a cluster": 0.48, "HSE06-D3(BJ)": 0.37, "rev-vdW-DF2": 0.13, "RPBE": 0.85, "ωB97M-V on a cluster": 0.41}, {"member": "amorphous Si₃N₄ with 4.3 NH₂ and 4.3 NH per nm²", "note": "It lies at whichever site of one amorphous patch its own search chose, so a difference from another member can be that of their sites.", "r²SCAN+rVV10": 0.08, "HSE06-D3(BJ)": 0.29, "rev-vdW-DF2": 0.04, "RPBE": 0.93}, {"member": "α-cristobalite SiO₂(101) with 4.9 NH₂ per nm²", "r²SCAN+rVV10": 0.44, "CCSD(T) on a cluster": 0.74, "HSE06-D3(BJ)": 0.62, "rev-vdW-DF2": 0.54, "RPBE": 1.09, "ωB97M-V on a cluster": 0.67}, {"member": "β-Si₃N₄(0001) with 6.0 NH₂ and 6.0 NH per nm²", "note": "Only a part of the step has a saddle."}, {"member": "β-Si₃N₄(10-10) with 4.5 NH₂ and 4.5 NH per nm²", "r²SCAN+rVV10": 0.24, "CCSD(T) on a cluster": 0.47, "HSE06-D3(BJ)": 0.44, "rev-vdW-DF2": 0.2, "RPBE": 0.83, "ωB97M-V on a cluster": 0.41}], "agreement": {"margin": 0.03, "all methods but RPBE and CCSD(T) on a cluster and ωB97M-V on a cluster": {"on_each_member's_sign": {"agree": 4, "disagree": 2}, "on_each_pair's_order": {"agree": 13, "disagree": 0, "too_close_to_tell": 2}}, "all methods": {"on_each_member's_sign": {"agree": 4, "disagree": 2}, "on_each_pair's_order": {"agree": 10, "disagree": 2, "too_close_to_tell": 3}}, "HSE06-D3(BJ) against r²SCAN+rVV10": {"on_each_member's_sign": {"agree": 4, "disagree": 2}, "on_each_pair's_order": {"agree": 13, "disagree": 0, "too_close_to_tell": 2}, "mean_difference": 0.19, "mean_absolute_difference_as_percent_of_the_mean_size": 94.2, "mean_absolute_difference_in_changes_between_members_as_percent_of_their_mean_size": 10.9}, "rev-vdW-DF2 against r²SCAN+rVV10": {"on_each_member's_sign": {"agree": 5, "disagree": 0, "too_close_to_tell": 1}, "on_each_pair's_order": {"agree": 13, "disagree": 0, "too_close_to_tell": 2}, "mean_difference": 0.02, "mean_absolute_difference_as_percent_of_the_mean_size": 36.4, "mean_absolute_difference_in_changes_between_members_as_percent_of_their_mean_size": 37.5}, "RPBE against r²SCAN+rVV10": {"on_each_member's_sign": {"agree": 4, "disagree": 2}, "on_each_pair's_order": {"agree": 11, "disagree": 2, "too_close_to_tell": 2}, "mean_difference": 0.753, "mean_absolute_difference_as_percent_of_the_mean_size": 373.6, "mean_absolute_difference_in_changes_between_members_as_percent_of_their_mean_size": 61.7}, "CCSD(T) on a cluster against r²SCAN+rVV10": {"on_each_member's_sign": {"agree": 3, "disagree": 0}, "on_each_pair's_order": {"agree": 2, "disagree": 0, "too_close_to_tell": 1}, "mean_difference": 0.267, "mean_absolute_difference_as_percent_of_the_mean_size": 89.9, "mean_absolute_difference_in_changes_between_members_as_percent_of_their_mean_size": 30.4}, "ωB97M-V on a cluster against r²SCAN+rVV10": {"on_each_member's_sign": {"agree": 3, "disagree": 0}, "on_each_pair's_order": {"agree": 2, "disagree": 0, "too_close_to_tell": 1}, "mean_difference": 0.2, "mean_absolute_difference_as_percent_of_the_mean_size": 67.4, "mean_absolute_difference_in_changes_between_members_as_percent_of_their_mean_size": 26.1}}}, {"quantity": "the adsorption energy, in eV", "methods_and_checks": [{"for": ["AlN(10-10), with one NH₂ on each top Al and one H on each top N", "GaN(10-10), with one NH₂ on each top Ga and one H on each top N", "amorphous Si₃N₄ with 4.3 NH₂ and 4.3 NH per nm²"], "about": "Plane-wave PAW DFT on slabs in VASP 6.6.1, with no zero-point terms. A learned potential proposed the structures, r²SCAN+rVV10 converged them, and any other method is a single point on those. This sort of step hasn't been checked against measurements. Where 17 of our saddles' energies from the gas were set against experiments, mostly for small molecules on silicon and metals, r²SCAN+rVV10 was off by 0.38 eV on average (70% of their mean size), and too low in 16. On the same structures the error was 0.30 eV (55%) in rev-vdW-DF2, 0.28 eV (51%) in RPBE. These checks, and any counts of repeated searches, are from calculations in our DFT code, another code. On our DFT code's structures for 81 cases, VASP's barriers and energies differed from that code's by a mean 0.016 eV in r²SCAN+rVV10 (1.4% of their mean size), by 0.009 eV or less in HSE06-D3(BJ) and RPBE (under 1%), and by 0.031 eV in rev-vdW-DF2 (3%). In the 38 quickest of 64 cases that were repeated whole, r²SCAN+rVV10's values differed by a median 0.013 eV (1%). But three of those searches ended with another path or site, and had values up to fourfold, or 1.5 eV, apart. RPBE has no dispersion term, so can put a state that dispersion binds, as it does a large adsorbed molecule, far too high. The methods' agreement is therefore also counted without it."}, {"for": ["Si(100)-(2×1), with one NH₂ and one H on each dimer, and every NH₂ on the same side of the row", "α-cristobalite SiO₂(101) with 4.9 NH₂ per nm²", "β-Si₃N₄(0001) with 6.0 NH₂ and 6.0 NH per nm²", "β-Si₃N₄(10-10) with 4.5 NH₂ and 4.5 NH per nm²"], "about": "Plane-wave PAW DFT on slabs in VASP 6.6.1, with no zero-point terms. A learned potential proposed the structures, r²SCAN+rVV10 converged them, and any other method is a single point on those. This sort of step hasn't been checked against measurements. Where 17 of our saddles' energies from the gas were set against experiments, mostly for small molecules on silicon and metals, r²SCAN+rVV10 was off by 0.38 eV on average (70% of their mean size), and too low in 16. On the same structures the error was 0.30 eV (55%) in rev-vdW-DF2, 0.28 eV (51%) in RPBE. These checks, and any counts of repeated searches, are from calculations in our DFT code, another code. On our DFT code's structures for 81 cases, VASP's barriers and energies differed from that code's by a mean 0.016 eV in r²SCAN+rVV10 (1.4% of their mean size), by 0.009 eV or less in HSE06-D3(BJ) and RPBE (under 1%), and by 0.031 eV in rev-vdW-DF2 (3%). In the 38 quickest of 64 cases that were repeated whole, r²SCAN+rVV10's values differed by a median 0.013 eV (1%). But three of those searches ended with another path or site, and had values up to fourfold, or 1.5 eV, apart. RPBE has no dispersion term, so can put a state that dispersion binds, as it does a large adsorbed molecule, far too high. The methods' agreement is therefore also counted without it. A value “on a cluster” is a hybrid's on the slab, corrected to the named method on a cluster that is cut from it, and so isn't independent of that hybrid's."}], "members": [{"member": "AlN(10-10), with one NH₂ on each top Al and one H on each top N", "note": "Its own record lists a doubt.", "r²SCAN+rVV10": -0.86, "HSE06-D3(BJ)": -0.76, "rev-vdW-DF2": -0.75, "RPBE": -0.18}, {"member": "GaN(10-10), with one NH₂ on each top Ga and one H on each top N", "note": "Its own record lists a doubt.", "r²SCAN+rVV10": -0.91, "HSE06-D3(BJ)": -0.84, "rev-vdW-DF2": -0.82, "RPBE": -0.25}, {"member": "Si(100)-(2×1), with one NH₂ and one H on each dimer, and every NH₂ on the same side of the row", "note": "Its own record lists a doubt.", "r²SCAN+rVV10": -0.67, "CCSD(T) on a cluster": -0.59, "HSE06-D3(BJ)": -0.61, "rev-vdW-DF2": -0.63, "RPBE": -0.16, "ωB97M-V on a cluster": -0.58}, {"member": "amorphous Si₃N₄ with 4.3 NH₂ and 4.3 NH per nm²", "note": "It lies at whichever site of one amorphous patch its own search chose, so a difference from another member can be that of their sites.", "r²SCAN+rVV10": -1.07, "HSE06-D3(BJ)": -0.99, "rev-vdW-DF2": -1.0, "RPBE": -0.3}, {"member": "α-cristobalite SiO₂(101) with 4.9 NH₂ per nm²", "r²SCAN+rVV10": -0.82, "CCSD(T) on a cluster": -0.71, "HSE06-D3(BJ)": -0.74, "rev-vdW-DF2": -0.75, "RPBE": -0.27, "ωB97M-V on a cluster": -0.72}, {"member": "β-Si₃N₄(0001) with 6.0 NH₂ and 6.0 NH per nm²", "note": "Its own record lists a doubt.", "r²SCAN+rVV10": -0.72, "CCSD(T) on a cluster": -0.61, "HSE06-D3(BJ)": -0.64, "rev-vdW-DF2": -0.64, "RPBE": -0.23, "ωB97M-V on a cluster": -0.61}, {"member": "β-Si₃N₄(10-10) with 4.5 NH₂ and 4.5 NH per nm²", "r²SCAN+rVV10": -0.89, "CCSD(T) on a cluster": -0.78, "HSE06-D3(BJ)": -0.83, "rev-vdW-DF2": -0.84, "RPBE": -0.28, "ωB97M-V on a cluster": -0.79}], "agreement": {"margin": 0.03, "all methods but RPBE and CCSD(T) on a cluster and ωB97M-V on a cluster": {"on_each_member's_sign": {"agree": 7, "disagree": 0}, "on_each_pair's_order": {"agree": 17, "disagree": 0, "too_close_to_tell": 4}}, "all methods": {"on_each_member's_sign": {"agree": 7, "disagree": 0}, "on_each_pair's_order": {"agree": 10, "disagree": 2, "too_close_to_tell": 9}}, "HSE06-D3(BJ) against r²SCAN+rVV10": {"on_each_member's_sign": {"agree": 7, "disagree": 0}, "on_each_pair's_order": {"agree": 17, "disagree": 0, "too_close_to_tell": 4}, "mean_difference": 0.0757, "mean_absolute_difference_as_percent_of_the_mean_size": 8.9, "mean_absolute_difference_in_changes_between_members_as_percent_of_their_mean_size": 10.3}, "rev-vdW-DF2 against r²SCAN+rVV10": {"on_each_member's_sign": {"agree": 7, "disagree": 0}, "on_each_pair's_order": {"agree": 17, "disagree": 0, "too_close_to_tell": 4}, "mean_difference": 0.0729, "mean_absolute_difference_as_percent_of_the_mean_size": 8.6, "mean_absolute_difference_in_changes_between_members_as_percent_of_their_mean_size": 18.2}, "RPBE against r²SCAN+rVV10": {"on_each_member's_sign": {"agree": 7, "disagree": 0}, "on_each_pair's_order": {"agree": 11, "disagree": 2, "too_close_to_tell": 8}, "mean_difference": 0.61, "mean_absolute_difference_as_percent_of_the_mean_size": 71.9, "mean_absolute_difference_in_changes_between_members_as_percent_of_their_mean_size": 78.2}, "CCSD(T) on a cluster against r²SCAN+rVV10": {"on_each_member's_sign": {"agree": 4, "disagree": 0}, "on_each_pair's_order": {"agree": 5, "disagree": 0, "too_close_to_tell": 1}, "mean_difference": 0.103, "mean_absolute_difference_as_percent_of_the_mean_size": 13.2, "mean_absolute_difference_in_changes_between_members_as_percent_of_their_mean_size": 11.8}, "ωB97M-V on a cluster against r²SCAN+rVV10": {"on_each_member's_sign": {"agree": 4, "disagree": 0}, "on_each_pair's_order": {"agree": 5, "disagree": 0, "too_close_to_tell": 1}, "mean_difference": 0.1, "mean_absolute_difference_as_percent_of_the_mean_size": 12.9, "mean_absolute_difference_in_changes_between_members_as_percent_of_their_mean_size": 7.9}}}, {"quantity": "the reaction energy, in eV", "methods_and_checks": [{"for": ["AlN(10-10), with one NH₂ on each top Al and one H on each top N", "GaN(10-10), with one NH₂ on each top Ga and one H on each top N", "amorphous Si₃N₄ with 4.3 NH₂ and 4.3 NH per nm²"], "about": "Plane-wave PAW DFT on slabs in VASP 6.6.1, with no zero-point terms. A learned potential proposed the structures, r²SCAN+rVV10 converged them, and any other method is a single point on those. This sort of step hasn't been checked against measurements. Where 17 of our saddles' energies from the gas were set against experiments, mostly for small molecules on silicon and metals, r²SCAN+rVV10 was off by 0.38 eV on average (70% of their mean size), and too low in 16. On the same structures the error was 0.30 eV (55%) in rev-vdW-DF2, 0.28 eV (51%) in RPBE. These checks, and any counts of repeated searches, are from calculations in our DFT code, another code. On our DFT code's structures for 81 cases, VASP's barriers and energies differed from that code's by a mean 0.016 eV in r²SCAN+rVV10 (1.4% of their mean size), by 0.009 eV or less in HSE06-D3(BJ) and RPBE (under 1%), and by 0.031 eV in rev-vdW-DF2 (3%). In the 38 quickest of 64 cases that were repeated whole, r²SCAN+rVV10's values differed by a median 0.013 eV (1%). But three of those searches ended with another path or site, and had values up to fourfold, or 1.5 eV, apart. RPBE has no dispersion term, so can put a state that dispersion binds, as it does a large adsorbed molecule, far too high. The methods' agreement is therefore also counted without it."}, {"for": ["Si(100)-(2×1), with one NH₂ and one H on each dimer, and every NH₂ on the same side of the row", "α-cristobalite SiO₂(101) with 4.9 NH₂ per nm²", "β-Si₃N₄(0001) with 6.0 NH₂ and 6.0 NH per nm²", "β-Si₃N₄(10-10) with 4.5 NH₂ and 4.5 NH per nm²"], "about": "Plane-wave PAW DFT on slabs in VASP 6.6.1, with no zero-point terms. A learned potential proposed the structures, r²SCAN+rVV10 converged them, and any other method is a single point on those. This sort of step hasn't been checked against measurements. Where 17 of our saddles' energies from the gas were set against experiments, mostly for small molecules on silicon and metals, r²SCAN+rVV10 was off by 0.38 eV on average (70% of their mean size), and too low in 16. On the same structures the error was 0.30 eV (55%) in rev-vdW-DF2, 0.28 eV (51%) in RPBE. These checks, and any counts of repeated searches, are from calculations in our DFT code, another code. On our DFT code's structures for 81 cases, VASP's barriers and energies differed from that code's by a mean 0.016 eV in r²SCAN+rVV10 (1.4% of their mean size), by 0.009 eV or less in HSE06-D3(BJ) and RPBE (under 1%), and by 0.031 eV in rev-vdW-DF2 (3%). In the 38 quickest of 64 cases that were repeated whole, r²SCAN+rVV10's values differed by a median 0.013 eV (1%). But three of those searches ended with another path or site, and had values up to fourfold, or 1.5 eV, apart. RPBE has no dispersion term, so can put a state that dispersion binds, as it does a large adsorbed molecule, far too high. The methods' agreement is therefore also counted without it. A value “on a cluster” is a hybrid's on the slab, corrected to the named method on a cluster that is cut from it, and so isn't independent of that hybrid's."}], "members": [{"member": "AlN(10-10), with one NH₂ on each top Al and one H on each top N", "note": "Its own record lists a doubt.", "r²SCAN+rVV10": -0.99, "HSE06-D3(BJ)": -0.87, "rev-vdW-DF2": -0.96, "RPBE": -0.82}, {"member": "GaN(10-10), with one NH₂ on each top Ga and one H on each top N", "note": "Its own record lists a doubt.", "r²SCAN+rVV10": -0.81, "HSE06-D3(BJ)": -0.69, "rev-vdW-DF2": -0.78, "RPBE": -0.65}, {"member": "Si(100)-(2×1), with one NH₂ and one H on each dimer, and every NH₂ on the same side of the row", "note": "Its own record lists a doubt.", "r²SCAN+rVV10": -0.64, "HSE06-D3(BJ)": -0.52, "rev-vdW-DF2": -0.64, "RPBE": -0.5}, {"member": "amorphous Si₃N₄ with 4.3 NH₂ and 4.3 NH per nm²", "note": "It lies at whichever site of one amorphous patch its own search chose, so a difference from another member can be that of their sites.", "r²SCAN+rVV10": -0.77, "HSE06-D3(BJ)": -0.63, "rev-vdW-DF2": -0.74, "RPBE": -0.6}, {"member": "α-cristobalite SiO₂(101) with 4.9 NH₂ per nm²", "r²SCAN+rVV10": -0.67, "CCSD(T) on a cluster": -0.61, "HSE06-D3(BJ)": -0.55, "rev-vdW-DF2": -0.6, "RPBE": -0.39, "ωB97M-V on a cluster": -0.59}, {"member": "β-Si₃N₄(0001) with 6.0 NH₂ and 6.0 NH per nm²", "note": "Its own record lists a doubt.", "r²SCAN+rVV10": -0.76, "HSE06-D3(BJ)": -0.61, "rev-vdW-DF2": -0.69, "RPBE": -0.55}, {"member": "β-Si₃N₄(10-10) with 4.5 NH₂ and 4.5 NH per nm²", "r²SCAN+rVV10": -0.88, "HSE06-D3(BJ)": -0.74, "rev-vdW-DF2": -0.83, "RPBE": -0.71}], "agreement": {"margin": 0.03, "all methods but RPBE and CCSD(T) on a cluster and ωB97M-V on a cluster": {"on_each_member's_sign": {"agree": 7, "disagree": 0}, "on_each_pair's_order": {"agree": 19, "disagree": 0, "too_close_to_tell": 2}}, "all methods": {"on_each_member's_sign": {"agree": 7, "disagree": 0}, "on_each_pair's_order": {"agree": 19, "disagree": 0, "too_close_to_tell": 2}}, "HSE06-D3(BJ) against r²SCAN+rVV10": {"on_each_member's_sign": {"agree": 7, "disagree": 0}, "on_each_pair's_order": {"agree": 19, "disagree": 0, "too_close_to_tell": 2}, "mean_difference": 0.13, "mean_absolute_difference_as_percent_of_the_mean_size": 16.5, "mean_absolute_difference_in_changes_between_members_as_percent_of_their_mean_size": 9.9}, "rev-vdW-DF2 against r²SCAN+rVV10": {"on_each_member's_sign": {"agree": 7, "disagree": 0}, "on_each_pair's_order": {"agree": 19, "disagree": 0, "too_close_to_tell": 2}, "mean_difference": 0.04, "mean_absolute_difference_as_percent_of_the_mean_size": 5.1, "mean_absolute_difference_in_changes_between_members_as_percent_of_their_mean_size": 20.4}, "RPBE against r²SCAN+rVV10": {"on_each_member's_sign": {"agree": 7, "disagree": 0}, "on_each_pair's_order": {"agree": 19, "disagree": 0, "too_close_to_tell": 2}, "mean_difference": 0.186, "mean_absolute_difference_as_percent_of_the_mean_size": 23.6, "mean_absolute_difference_in_changes_between_members_as_percent_of_their_mean_size": 34.2}}}]}